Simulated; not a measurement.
{"formula": "Sr2ZnAs", "space_group": "Amm2", "property": "relaxed structure and formation energy", "method": {"name": "r²SCAN+rVV10", "program": "dft"}, "notes": ["A learned potential took the relaxation's first steps, and DFT finished it. No distortion of lower symmetry was looked for, except any that an order of spins or orbitals brings, so the crystal may be unstable against one.", "The hull is built from a list of measured and predicted phases of these elements, in the same method. Most of those were relaxed by a learned potential and then loosely by DFT, which in a few left the potential's cell as it was.", "The states at the Fermi level are averaged over about 0.1 eV.", "A label such as Sr1 counts that element's sites, in the structure's order.", "Our list of phases has no other structure of this formula, so none was compared."], "values": {"formation_energy_eV_per_atom": -0.831, "energy_above_hull_meV_per_atom": 114, "cohesive_energy_eV_per_atom": 2.99, "band_gap_eV": 0.0, "states_at_fermi_level_per_eV_per_atom": 0.31, "unenhanced_sommerfeld_coefficient_mJ_per_K2_per_mol_of_atoms": 0.73, "density_g_per_cm3": 4.57, "volume_Å3_per_atom": 28.68, "magnetic_order": "none", "dimensions_of_bonding": 3, "is_polar": true, "nearest_neighbours_Å": {"Zn–As": 2.76, "Sr–As": 3.23, "Sr–Zn": 3.24}, "neighbours": {"Sr1": "4 As at 3.23 Å, 3 Zn (2 at 3.32 and 1 at 3.37 Å) and 6 Sr (2 at 3.88 and 4 at 4.08 Å)", "Sr2": "4 Zn at 3.24 Å, 3 As at 3.34 Å and 6 Sr (2 at 3.88 and 4 at 4.08 Å)", "Zn": "2 As at 2.76 Å (105° apart) and 7 Sr (4 at 3.24, 2 at 3.32 and 1 at 3.37 Å)", "As": "2 Zn at 2.76 Å (105° apart) and 7 Sr (4 at 3.23 and 3 at 3.34 Å)"}, "lowest_mixture_of_other_formulas": [{"formula": "Sr5As3", "space_group": "P6_3/mcm", "share_of_atoms": 0.667, "formation_energy_eV_per_atom": -1.293, "structure_is_from": "the Materials Project"}, {"formula": "SrZn5", "space_group": "Pnma", "share_of_atoms": 0.167, "formation_energy_eV_per_atom": -0.253, "structure_is_from": "the Materials Project"}, {"formula": "SrZn2", "space_group": "Imma", "share_of_atoms": 0.167, "formation_energy_eV_per_atom": -0.238, "structure_is_from": "the Materials Project"}], "energy_above_that_mixture_meV_per_atom": 114}, "structure": {"cell": {"a": 4.376, "b": 4.525, "c": 11.588}, "sites": [["Sr", "2a", 0, 0, 0], ["Sr", "2b", 0.5, 0, 0.276], ["Zn", "2a", 0, 0, 0.7094], ["As", "2b", 0.5, 0, 0.5641]], "relaxed_in": "r²SCAN+rVV10", "before_relaxation": {"source": "a calculated one from the Alexandria database", "space_group": "Amm2", "cell": {"a": 4.447, "b": 4.565, "c": 11.709}, "sites": [["Sr", "2a", 0, 0, 0], ["Sr", "2b", 0.5, 0, 0.2746], ["Zn", "2a", 0, 0, 0.7108], ["As", "2b", 0.5, 0, 0.5622]]}}, "notes_on_the_results": {"notes": ["Through its 4 As, Sr1 shares edges with 6 Sr, and corners with 12 Sr (Sr–As–Sr 77 to 153°). Through its 3 As, Sr2 shares edges with 2 Sr, and corners with 14 Sr (Sr–As–Sr 77 to 137°). That count leaves out Zn.", "The formation energy is relative to fcc Sr (ferromagnetic in r²SCAN+rVV10, unlike the real metal; the moments lower that metal by about 8 meV per Sr atom), hcp Zn and grey As.", "No moments survive from a start with parallel spins."], "on_the_method": {"known_error": "On compounds with a large volume per atom in our tests, it missed measured formation enthalpies by 0.06 eV per atom and volumes by 1.7% on average. Its competing phases and elements may have used any of our builds. Put on one zero, their energies agreed within 0.13 meV per atom in nine of ten, but about one magnetic run in fifty ended in another state."}}, "run_times": {"relaxation_and_ground_state": ["The learned potential PET-MAD, first guess at the structure, which DFT may not use (4 atoms): 12 s on 4 vCPUs (AMD EPYC).", "r²SCAN+rVV10 single point, 3 runs (4 atoms): from 6 s (256 k-points, light settings) to 15 s (72 k-points, spin-polarised) on 4 vCPUs, summing to 30 s.", "r²SCAN+rVV10 relaxation (4 atoms, 320 k-points, 5 steps): 12 s on 4 vCPUs (AMD EPYC).", "r²SCAN+rVV10 relaxation (4 atoms, 1,944 k-points, 5 steps): 21 s on 16 vCPUs (AMD EPYC).", "r²SCAN+rVV10 single point with band energies (4 atoms, 420 k-points, bands at 304 k-points): 10 s on 16 vCPUs (AMD EPYC).", "Together these used 12 vCPU-minutes."]}}